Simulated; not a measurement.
{"material": "Nb₃Pb on AlGaN₂(0001)", "family": "contacts to nitride semiconductors", "design": {"semiconductor": "AlGaN2", "face": "(0001)", "contact": "Nb3Pb"}, "name": "Nb₃Pb on AlGaN₂(0001)", "semiconductor": "AlGaN2", "semiconductor_face": "(0001)", "contact": "Nb3Pb", "contact_structure": "relaxed from COD 1523834", "contact_space_group": "Pm-3n", "spin": "none, so any magnetic order is left out", "terminating_element": null, "segregated_element": null, "method": "Periodic cells of alternating semiconductor and contact, each with two interfaces and its own orientation of the contact, which takes the strain. The learned potential PET-MAD chose each cell's endings and arrangement. Our DFT code then relaxed all but the semiconductor's middle in r²SCAN (PAW, 480 eV). A barrier joins r²SCAN's Fermi level to the bulk's HSE06 band edges through the electrostatic potential in that middle, with spin–orbit coupling in the valence edge. It is the named face's, and the interface energy is the mean of that face's and the opposite one's. The interface energy is against the bulk semiconductor and the strained contact, whose strain energy is the learned potential's, at the chemical potentials given, which are in the middle of any range that is left free, and against the pure element for any added atoms. That with no reservoir has each cell at the potentials that favour it least, of those that the two crystals allow with the difference between the two mixed elements held as given. A relaxation has settled once its forces are under 0.12 eV/Å and the next step promises under 0.03 eV, or once they are under 0.35 eV/Å and two steps have gained under 0.03 eV.", "check_against_measurements": {"summary": "This method failed its comparison with measurements on such contacts. Against published electron barriers of 13 contacts on GaN and AlN, it was 1.16 eV off (root mean square), though studies of n-type and p-type layers differ by more than that among themselves. Within one study, the difference between two contacts was 1.00 eV off, which is worse than the 0.42 eV of predicting none. AlGaN₂, BN, most compounds and interface energies are unchecked. That comparison came before the search was made to favour stoichiometric faces, and a rerun of most of its cases was still worse than predicting none. The calculated gaps of GaN and AlN are 3.15 and 5.61 eV, against a measured 3.43 (Liu et al., MRS Proceedings) and 6.02 (Physical Review B 82, 075208, 2010). So these values are this method's, and aren't known to be a real contact's.", "properties": {}}, "notes": ["with one cell, the barrier is that of the arrangement found, and another search could give a different one", "across this face the ordered alloy is a stack of pure planes, and each face is tried with only three of its four endings, so which parent compound's layer the contact meets, and a surplus of up to a plane, needn't be a preference", "on this polar face the barrier is rough, as the potential's slope in the semiconductor's middle is followed in a straight line to the face", "every interface is clean and at 0 K; the search lets the outer 3 to 4 Å of each crystal mix, which for a reactive metal can take up most or all of the contact, as that may be only 11 Å thick", "the search is short and can miss the lowest arrangement, and the barriers have no image lowering or band bending", "the k-mesh is shifted to leave out the zone's centre, so states at a band's very edge aren't sampled; a negative barrier means that the Fermi level lies in the band, and its size is rough", "VASP supplied the band edges' small steps from the k-mesh to the true extrema, and the spin–orbit shift", "the two mixed elements' chemical potentials differ as the energies of formation of AlN and GaN do, or as nearly as the contact allows", "in choosing the cells, any more or less N than a stoichiometric face has was priced at whichever end of the semiconductor's range of chemical potentials favours it least", "AlGaN₂ is an ordered crystal, which stands for the alloy with equal parts", "the search could add or remove outer atoms, so the element that meets the contact needn't be the one that usually ends this face"], "caution": "Some of these results are doubtful; see the notes after them.", "electron_barrier_eV": 1.3, "hole_barrier_eV": 2.88, "hse06_band_gap_eV": 4.18, "interface_energy_J_per_m2": 0.71, "interface_energy_with_no_reservoir_J_per_m2": 1.34, "values_are": "means over the cells", "cells_without_a_result": 0, "barrier_standard_error_eV": 0.27, "barrier_standard_error_is": "from the 0.27 eV by which such a contact's cells usually scatter", "chemical_potentials_against_the_elements_eV": {"Al": -2.6, "Ga": -0.65, "N": -0.65, "Nb": 0.03, "Pb": 0.03}, "cells": [{"contact_face": "(210)", "contact_strains_percent": [5.1, 1.8], "area_angstrom2": 68.5, "formula": "Al32Ga33N73Nb36Pb11", "electron_barrier_eV": 1.3, "hole_barrier_eV": 2.88, "interface_energy_J_per_m2": 0.71, "rough_electron_barrier_at_the_opposite_face_eV": 1.44, "k_mesh": [6, 2, 1], "largest_force_eV_per_angstrom": 0.109, "relaxation_settled": true, "thickest_mixed_layer_angstrom": 1.3, "contact_atoms": 47, "contact_atoms_over_3.6_angstrom_from_the_semiconductors": 24, "structure_from_the_learned_potential": {"lattice_angstrom": [[0.0, 5.448, 0.0], [-12.582, 0.0, 0.0], [-3.75, -2.082, 35.521]], "species": ["Nb", "Pb", "Nb", "Nb", "Nb", "Nb", "Pb", "N", "Nb", "Pb", "Nb", "Nb", "Nb", "Nb", "N", "N", "N", "N", "N", "N", "N", "N", "Ga", "Ga", "Ga", "Ga", "Ga", "Ga", "Ga", "Ga", "N", "N", "N", "N", "N", "N", "N", "N", "Al", "Al", "Al", "Al", "Al", "Al", "Al", "Al", "N", "N", "N", "N", "N", "N", "N", "N", "Ga", "Ga", "Ga", "Ga", "Ga", "Ga", "Ga", "Ga", "N", "N", "N", "N", "N", "N", "N", "N", "Al", "Al", "Al", "Al", "Al", "Al", "Al", "Al", "N", "N", "N", "N", "N", "N", "N", "N", "Ga", "Ga", "Ga", "Ga", "Ga", "Ga", "Ga", "Ga", "N", "N", "N", "N", "N", "N", "N", "N", "Al", "Al", "Al", "Al", "Al", "Al", "Al", "Al", "N", "N", "N", "N", "N", "N", "N", "N", "Ga", "Ga", "Ga", "Ga", "Ga", "Ga", "Ga", "Ga", "Al", "Al", "Al", "N", "N", "N", "N", "N", "N", "N", "N", "Al", "Al", "Al", "Al", "Al", "Nb", "Ga", "N", "N", "N", "N", "N", "N", "Nb", "Nb", "N", "Nb", "Nb", "Nb", "N", "Pb", "Nb", "Pb", "Nb", "Nb", "Nb", "Pb", "Nb", "Nb", "Nb", "Pb", "Nb", "Nb", "Pb", "Nb", "Nb", "Nb", "Nb", "Pb", "Nb", "Nb", "Pb", "Nb", "Nb", "Nb", "Nb", "Pb", "Nb"], "cartesian_positions_angstrom": [[-9.666, 3.018, -14.916], [-3.393, 1.55, -14.925], [-9.694, 0.286, -14.678], [-0.371, 1.536, -14.561], [-6.551, 1.506, -14.541], [-1.979, 4.132, -14.153], [-7.38, 4.118, -13.465], [-3.73, 4.54, -13.314], [-12.31, 4.86, -12.848], [-10.891, 2.116, -12.594], [-4.518, 2.806, -12.518], [-5.08, 0.233, -12.354], [-2.11, 1.408, -12.235], [-7.98, 1.228, -12.15], [-0.021, 5.383, -10.743], [-3.209, 0.106, -10.649], [-9.323, 0.059, -10.581], [-1.623, 2.607, -10.584], [-6.28, 0.093, -10.558], [-7.88, 2.653, -10.524], [-11.014, 2.674, -10.415], [-4.753, 2.807, -10.43], [-1.611, 4.484, -10.03], [-10.936, 4.56, -9.979], [-7.848, 4.494, -9.912], [-0.019, 1.744, -9.883], [-4.713, 4.599, -9.77], [-6.298, 1.873, -9.762], [-9.444, 1.795, -9.737], [-3.222, 1.843, -9.736], [-1.584, 4.53, -8.019], [-11.001, 4.546, -7.984], [-7.843, 4.529, -7.93], [-0.016, 1.793, -7.938], [-4.711, 4.561, -7.865], [-6.286, 1.826, -7.848], [-3.157, 1.822, -7.846], [-9.432, 1.814, -7.833], [-0.001, 5.427, -7.366], [-11.024, 2.73, -7.339], [-9.433, 5.428, -7.322], [-1.562, 2.734, -7.331], [-3.118, 5.441, -7.301], [-6.304, 0.003, -7.286], [-7.866, 2.736, -7.278], [-4.724, 2.736, -7.259], [-9.441, -0.01, -5.439], [-11.022, 2.727, -5.452], [-6.295, 5.449, -5.418], [-7.866, 2.729, -5.41], [-3.133, 5.446, -5.43], [-4.718, 2.731, -5.402], [-0.004, -0.007, -5.471], [-1.568, 2.732, -5.45], [-11.016, 4.537, -4.761], [-12.583, 1.809, -4.768], [-7.87, 4.543, -4.742], [-9.448, 1.813, -4.763], [-4.715, 4.55, -4.742], [-6.296, 1.819, -4.74], [-1.562, 4.539, -4.751], [-3.135, 1.82, -4.752], [-11.009, 4.54, -2.798], [-12.582, 1.816, -2.798], [-7.864, 4.54, -2.798], [-9.436, 1.816, -2.798], [-4.718, 4.54, -2.798], [-6.291, 1.816, -2.798], [-1.573, 4.54, -2.798], [-3.145, 1.816, -2.798], [-9.436, 0.0, -2.226], [-11.009, 2.724, -2.226], [-6.291, 5.448, -2.226], [-7.864, 2.724, -2.226], [-3.145, 5.448, -2.226], [-4.718, 2.724, -2.226], [0.0, 0.0, -2.226], [-1.573, 2.724, -2.226], [-9.436, 0.0, -0.334], [-11.009, 2.724, -0.334], [-6.291, 5.448, -0.334], [-7.864, 2.724, -0.334], [-3.145, 5.448, -0.334], [-4.718, 2.724, -0.334], [0.0, 0.0, -0.334], [-1.573, 2.724, -0.334], [-11.009, 4.54, 0.334], [-12.582, 1.816, 0.334], [-7.864, 4.54, 0.334], [-9.436, 1.816, 0.334], [-4.718, 4.54, 0.334], [-6.291, 1.816, 0.334], [-1.573, 4.54, 0.334], [-3.145, 1.816, 0.334], [-11.009, 4.54, 2.3], [-12.582, 1.816, 2.3], [-7.864, 4.54, 2.3], [-9.436, 1.816, 2.3], [-4.718, 4.54, 2.3], [-6.291, 1.816, 2.3], [-1.573, 4.54, 2.3], [-3.145, 1.816, 2.3], [-9.436, 0.0, 2.872], [-11.009, 2.724, 2.872], [-6.291, 5.448, 2.872], [-7.864, 2.724, 2.872], [-3.145, 5.448, 2.872], [-4.718, 2.724, 2.872], [0.0, 0.0, 2.872], [-1.573, 2.724, 2.872], [-9.395, -0.029, 4.749], [-11.0, 2.704, 4.954], [-6.316, 5.454, 4.79], [-7.841, 2.74, 4.78], [-3.144, 5.459, 4.766], [-4.726, 2.737, 4.77], [-0.03, -0.008, 4.781], [-1.599, 2.741, 4.783], [-10.99, 4.633, 5.367], [-12.67, 1.792, 5.367], [-7.849, 4.524, 5.497], [-9.317, 1.742, 5.387], [-4.725, 4.561, 5.387], [-6.277, 1.822, 5.42], [-1.617, 4.543, 5.457], [-3.18, 1.817, 5.409], [-10.941, 2.698, 7.205], [-6.272, 5.451, 7.939], [-1.674, 2.714, 7.96], [-4.727, 4.587, 7.336], [-3.19, 1.84, 7.374], [-1.623, 4.55, 7.445], [-9.403, 1.724, 7.393], [-12.593, 1.815, 7.471], [-7.867, 4.516, 7.516], [-10.966, 4.555, 7.329], [-6.3, 1.846, 7.415], [-4.725, 2.818, 7.916], [-3.215, 0.047, 8.027], [0.005, -0.062, 7.962], [-7.907, 2.684, 8.057], [-9.441, 5.392, 8.183], [-12.102, 2.944, 9.726], [-6.076, 1.59, 10.042], [-12.307, 4.893, 9.71], [-3.538, 0.253, 9.869], [-4.756, 3.017, 9.797], [-7.954, 2.359, 9.896], [-1.46, 2.416, 9.861], [-9.458, 5.201, 10.088], [-3.183, 1.992, 10.771], [-4.94, 4.683, 11.058], [-11.026, 2.923, 11.347], [-11.145, 5.089, 11.36], [-8.193, 0.748, 11.4], [-8.646, 3.531, 11.37], [-6.916, 4.546, 11.65], [-1.765, 4.951, 11.669], [-0.642, 2.246, 12.034], [-5.644, 1.933, 12.807], [-10.747, 2.169, 13.252], [-6.396, 4.688, 13.685], [-3.308, 3.552, 13.689], [-9.469, 4.941, 13.908], [-12.5, 5.035, 13.911], [-3.134, 0.852, 13.836], [-8.241, 2.19, 14.311], [-0.707, 2.294, 14.978], [-5.777, 2.184, 15.665], [-1.417, 4.995, 16.105], [-4.502, 4.901, 16.093], [-10.783, 3.546, 16.182], [-10.828, 0.849, 16.175], [-7.585, 4.887, 16.176], [-3.258, 2.191, 16.655], [-8.313, 2.16, 17.308], [-0.786, 2.194, 17.949], [-9.07, 4.884, 18.447], [-12.1, 4.89, 18.47], [-5.78, 3.519, 18.433], [-5.763, 0.865, 18.413], [-2.611, 4.959, 18.513], [-10.868, 2.184, 19.014], [-3.319, 2.236, 19.642], [-8.425, 2.224, 20.27]]}, "structure_relaxed_in_r2scan": {"lattice_angstrom": [[0.0, 5.448, 0.0], [-12.582, 0.0, 0.0], [-3.996, -2.285, 35.441]], "species": ["Nb", "Pb", "Nb", "Nb", "Nb", "Nb", "Pb", "N", "Nb", "Pb", "Nb", "Nb", "Nb", "Nb", "N", "N", "N", "N", "N", "N", "N", "N", "Ga", "Ga", "Ga", "Ga", "Ga", "Ga", "Ga", "Ga", "N", "N", "N", "N", "N", "N", "N", "N", "Al", "Al", "Al", "Al", "Al", "Al", "Al", "Al", "N", "N", "N", "N", "N", "N", "N", "N", "Ga", "Ga", "Ga", "Ga", "Ga", "Ga", "Ga", "Ga", "N", "N", "N", "N", "N", "N", "N", "N", "Al", "Al", "Al", "Al", "Al", "Al", "Al", "Al", "N", "N", "N", "N", "N", "N", "N", "N", "Ga", "Ga", "Ga", "Ga", "Ga", "Ga", "Ga", "Ga", "N", "N", "N", "N", "N", "N", "N", "N", "Al", "Al", "Al", "Al", "Al", "Al", "Al", "Al", "N", "N", "N", "N", "N", "N", "N", "N", "Ga", "Ga", "Ga", "Ga", "Ga", "Ga", "Ga", "Ga", "Al", "Al", "Al", "N", "N", "N", "N", "N", "N", "N", "N", "Al", "Al", "Al", "Al", "Al", "Nb", "Ga", "N", "N", "N", "N", "N", "N", "Nb", "Nb", "N", "Nb", "Nb", "Nb", "N", "Pb", "Nb", "Pb", "Nb", "Nb", "Nb", "Pb", "Nb", "Nb", "Nb", "Pb", "Nb", "Nb", "Pb", "Nb", "Nb", "Nb", "Nb", "Pb", "Nb", "Nb", "Pb", "Nb", "Nb", "Nb", "Nb", "Pb", "Nb"], "cartesian_positions_angstrom": [[-9.656, 3.184, -14.922], [-3.408, 1.69, -14.958], [-9.665, 0.44, -14.617], [-0.408, 1.618, -14.568], [-6.51, 1.566, -14.537], [-1.973, 4.189, -14.173], [-7.33, 4.168, -13.509], [-3.64, 4.742, -13.244], [-12.267, 5.025, -12.897], [-10.979, 2.301, -12.62], [-4.42, 2.933, -12.512], [-5.133, 0.328, -12.384], [-2.201, 1.29, -12.271], [-8.094, 1.227, -12.221], [-0.0, 5.398, -10.715], [-3.172, 0.089, -10.549], [-9.342, 0.074, -10.559], [-1.641, 2.585, -10.578], [-6.263, 0.089, -10.541], [-7.901, 2.661, -10.513], [-11.023, 2.687, -10.373], [-4.743, 2.789, -10.427], [-1.583, 4.46, -10.042], [-10.944, 4.569, -9.983], [-7.853, 4.505, -9.948], [-0.036, 1.753, -9.889], [-4.706, 4.598, -9.789], [-6.318, 1.878, -9.788], [-9.452, 1.809, -9.737], [-3.202, 1.844, -9.719], [-1.574, 4.525, -7.984], [-11.001, 4.552, -7.957], [-7.845, 4.534, -7.922], [-0.018, 1.795, -7.913], [-4.714, 4.555, -7.856], [-6.29, 1.828, -7.841], [-3.159, 1.822, -7.813], [-9.434, 1.817, -7.813], [-0.0, 5.43, -7.365], [-11.027, 2.733, -7.348], [-9.431, 5.431, -7.332], [-1.561, 2.732, -7.328], [-3.117, 5.435, -7.311], [-6.304, 0.006, -7.302], [-7.866, 2.74, -7.291], [-4.729, 2.735, -7.267], [-9.438, -0.009, -5.428], [-11.021, 2.728, -5.44], [-6.293, 5.449, -5.411], [-7.865, 2.73, -5.403], [-3.133, 5.444, -5.42], [-4.719, 2.729, -5.391], [-0.002, -0.006, -5.452], [-1.568, 2.729, -5.43], [-11.013, 4.538, -4.768], [-12.581, 1.81, -4.773], [-7.868, 4.543, -4.752], [-9.447, 1.814, -4.774], [-4.715, 4.549, -4.752], [-6.296, 1.818, -4.751], [-1.562, 4.538, -4.758], [-3.136, 1.817, -4.762], [-11.009, 4.54, -2.798], [-12.582, 1.816, -2.798], [-7.864, 4.54, -2.798], [-9.436, 1.816, -2.798], [-4.718, 4.54, -2.798], [-6.291, 1.816, -2.798], [-1.573, 4.54, -2.798], [-3.145, 1.816, -2.798], [-9.436, 0.0, -2.226], [-11.009, 2.724, -2.226], [-6.291, 5.448, -2.226], [-7.864, 2.724, -2.226], [-3.145, 5.448, -2.226], [-4.718, 2.724, -2.226], [0.0, 0.0, -2.226], [-1.573, 2.724, -2.226], [-9.436, 0.0, -0.334], [-11.009, 2.724, -0.334], [-6.291, 5.448, -0.334], [-7.864, 2.724, -0.334], [-3.145, 5.448, -0.334], [-4.718, 2.724, -0.334], [0.0, 0.0, -0.334], [-1.573, 2.724, -0.334], [-11.009, 4.54, 0.334], [-12.582, 1.816, 0.334], [-7.864, 4.54, 0.334], [-9.436, 1.816, 0.334], [-4.718, 4.54, 0.334], [-6.291, 1.816, 0.334], [-1.573, 4.54, 0.334], [-3.145, 1.816, 0.334], [-11.009, 4.54, 2.3], [-12.582, 1.816, 2.3], [-7.864, 4.54, 2.3], [-9.436, 1.816, 2.3], [-4.718, 4.54, 2.3], [-6.291, 1.816, 2.3], [-1.573, 4.54, 2.3], [-3.145, 1.816, 2.3], [-9.436, 0.0, 2.872], [-11.009, 2.724, 2.872], [-6.291, 5.448, 2.872], [-7.864, 2.724, 2.872], [-3.145, 5.448, 2.872], [-4.718, 2.724, 2.872], [0.0, 0.0, 2.872], [-1.573, 2.724, 2.872], [-9.397, 0.023, 4.735], [-11.031, 2.698, 4.762], [-6.308, 5.458, 4.777], [-7.862, 2.763, 4.767], [-3.122, 5.444, 4.776], [-4.704, 2.721, 4.768], [-0.042, -0.018, 4.748], [-1.567, 2.71, 4.798], [-10.998, 4.568, 5.287], [-12.599, 1.758, 5.462], [-7.876, 4.558, 5.494], [-9.423, 1.833, 5.4], [-4.713, 4.557, 5.396], [-6.298, 1.839, 5.418], [-1.58, 4.509, 5.508], [-3.138, 1.804, 5.472], [-11.039, 2.831, 7.711], [-6.269, 5.483, 7.94], [-1.54, 2.606, 8.124], [-4.728, 4.58, 7.325], [-3.15, 1.799, 7.452], [-1.592, 4.453, 7.528], [-9.456, 1.892, 7.342], [-12.563, 1.655, 7.486], [-7.909, 4.595, 7.546], [-10.934, 4.594, 7.15], [-6.316, 1.873, 7.374], [-4.726, 2.798, 7.906], [-3.182, -0.028, 8.056], [0.105, -0.291, 8.067], [-7.922, 2.725, 8.053], [-9.562, 5.562, 7.985], [-11.937, 1.848, 10.109], [-6.202, 1.502, 10.097], [-11.872, 3.61, 9.272], [-3.526, 0.037, 9.92], [-4.85, 3.013, 9.76], [-7.945, 2.24, 9.888], [-1.532, 2.128, 9.998], [-10.348, 5.856, 9.709], [-3.406, 1.881, 10.665], [-5.21, 4.688, 11.022], [-10.373, 2.618, 11.33], [-11.315, 4.435, 11.108], [-9.018, 0.701, 11.229], [-8.443, 3.337, 11.548], [-7.248, 5.016, 11.413], [-1.841, 4.835, 11.46], [-1.1, 2.167, 12.159], [-5.753, 2.085, 12.768], [-11.07, 2.003, 13.168], [-6.683, 4.803, 13.583], [-3.314, 3.412, 13.698], [-9.765, 4.782, 13.825], [-12.766, 4.742, 13.84], [-3.314, 0.692, 13.75], [-8.466, 2.042, 14.262], [-0.886, 2.035, 15.045], [-6.026, 2.044, 15.599], [-1.661, 4.774, 16.055], [-4.727, 4.753, 15.991], [-11.007, 3.422, 16.139], [-10.977, 0.695, 16.109], [-7.817, 4.766, 16.082], [-3.489, 2.033, 16.608], [-8.536, 2.051, 17.269], [-1.016, 2.108, 17.944], [-9.331, 4.785, 18.359], [-12.352, 4.807, 18.393], [-6.02, 3.411, 18.353], [-5.987, 0.751, 18.299], [-2.876, 4.884, 18.46], [-11.085, 2.105, 18.94], [-3.571, 2.154, 19.565], [-8.68, 2.144, 20.246]]}}], "notes_on_the_results": {"notes": ["in cell 1 one or more of the contact's atoms have at least four N neighbours, as in their nitride, which the mixed layer's thickness can miss; the barrier is that of this reacted interface", "in cell 1 the two interfaces together hold much more N than the semiconductor's formula gives, as the search could add and remove atoms; a real contact with less N to draw on could have another barrier", "the search could add or remove atoms at the chemical potentials given, as if from a reservoir, and the interface energy includes what that gained; had the two crystals been their only source, with pure elements left over or the alloy's proportions shifted, the same cells would give 1.34 J/m², or less if those elements reacted in turn"]}, "run_times": ["structure search with the learned potential PET-MAD (185 atoms): 1,062 s on 16 vCPUs (AMD EPYC).", "r²SCAN relaxation in our DFT code (185 atoms): 3,512 s on 16 vCPUs (AMD EPYC).", "r²SCAN single point in our DFT code (185 atoms): 2,187 s on 16 vCPUs (AMD EPYC)."]}